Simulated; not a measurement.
{"material": "GaN with Sr on 12.5% of the cation sites and Zr on 12.5% of the cation sites, stress-free", "series": ["GaN with 6 X on cation sites and 6 Zr on cation sites, in a cell of 48 formula units, stress-free: the element X changes", "GaN with 6 Sr on cation sites and 6 X on cation sites, in a cell of 48 formula units, stress-free: the element X changes", "GaN with n Sr on cation sites and n Zr on cation sites, in a cell of 48 formula units, stress-free: the number n changes"], "method": "Plane-wave PAW DFT in our DFT code, with static nuclei, in a neutral periodic cell of 48 formula units, Ga36Sr6Zr6N48. Structures were searched with the learned potential PET-MAD, which also proposed the steps, and relaxed on r²SCAN+rVV10's forces at the k-point (¼, ¼, ¼). Values in r²SCAN, PBEsol and LDA are each relaxed again in that functional, on its own lattice, and HSE06's are single points on the r²SCAN+rVV10 structures. Energies, gaps and charges are taken on four k-points that include Γ, after a search for lower electronic states, which also tries spin in the main method, and in the others if the gap is narrow. A gap is between the last filled and the first empty level there, a defect's included. The smooth cutoff is centred at 570 eV, or 510 eV in HSE06. The cell's size and c/a are free, and it keeps its hexagonal shape. The cations are in one fixed quasi-random arrangement. Coordinations are Hoppe's effective ones, with their weighted bond lengths. The dopants' and vacancies' sites aren't searched again in the reversed state, so it can differ in energy. Uniform reversal is a climbing elastic band on which the columns of atoms along c are held in step. The atoms are otherwise free. A barrier is its top over the starting state. That top wasn't tested for a second unstable direction, so a lower way may lie beside it. The polarisation is half the charge that a reversal moves along c, by Berry phases. Those phases, and the images' and the reversed state's energies, are at (¼, ¼, ¼). The steepest slope is the field along c at which the band's own path would run downhill throughout. Nothing is relaxed in a field, so it only estimates the intrinsic coercive field. Real films switch by nuclei and moving walls, at lower fields. The free path holds no atoms, and its barrier depends on the cell's size. It was searched with PET-MAD, on which its way between the saddles rests. The other methods have only the saddle that is highest in the main one.", "known_errors": ["The checks against measurements give mean differences, for r²SCAN+rVV10 unless another method is named. Our marks were set beforehand. A value's is in brackets, and changes between compositions or stresses have to be within 50% of their size, with 80% going the right way.", "The polarisation, against the remanent one of AlScN, AlBN, AlYN, AlGdN, GaScN and ZnMgO films: 7% off on 15 values (mark 10%); the changes are 37% off; 6 of 6 go the right way. This met our marks.", "The steepest slope of a uniform reversal's energy against its polarisation, in stress-free cells, against alloy films' coercive fields: 4.0 times as large on 9 values (mark 50%). This missed our marks. In clamped AlScN it's 6 times. Films switch by nuclei and moving walls.", "That slope's relative changes, against those of coercive fields: the changes are 39% off; 12 of 14 go the right way. This met our marks.", "Barriers have no measured values. Other dopants weren't checked, nor the effects of vacancies.", "VASP's r²SCAN+rVV10 differs by 1% on 6 barriers (of 228 meV per formula unit on average).", "In undoped crystals, on 24 barriers (of 409 meV per formula unit on average), the differences from the RPA are 3% for r²SCAN+rVV10, 4% for r²SCAN, 8% for PBEsol, 4% for LDA and 2% for HSE06.", "The free path is searched twice, the second time harder, and the lower sound one is kept. ", "Our DFT code warns that the Berry phases' mesh is coarse, but 2×2×4 k-points changed 7 polarisations by 0.2% at most.", "Another quasi-random arrangement of the dopants changed 12 uniform barriers by 4% on average, and 19 meV per formula unit at most."], "starting_state": {"r²SCAN+rVV10": {"a_A": 3.335, "c_A": 5.316, "c_over_a": 1.594, "mean_u": 0.3825, "least_and_most_buckling_of_a_column_A": [0.24, 0.8], "volume_per_cation_site_A3": 25.6, "by_element": {"Ga": {"coordination": 3.9, "bond_A": 1.962, "bader_charge_e": 1.63}, "Zr": {"coordination": 4.0, "bond_A": 2.076, "bader_charge_e": 2.28}, "Sr": {"coordination": 4.1, "bond_A": 2.407, "bader_charge_e": 1.44}, "N": {"coordination": 3.5, "bond_A": 1.981, "bader_charge_e": -1.69}}}, "gap_eV": {"r²SCAN+rVV10": 1.18, "HSE06": 1.98}}, "uniform_reversal": {"by the layered hexagonal structure": {"motion": "Each buckled layer flattens, and buckles the other way.", "barrier_meV_per_formula_unit": {"r²SCAN+rVV10": 326.1, "r²SCAN": 333.1, "PBEsol": 300.1, "LDA": 308.8, "HSE06": 330.4}, "polarisation_uC_per_cm2": {"r²SCAN+rVV10": 117.9, "r²SCAN": 117.4, "PBEsol": 117.7, "LDA": 119.9}, "steepest_slope_as_a_field_there_and_back_MV_per_cm": {"r²SCAN+rVV10": [28.4, 28.2], "r²SCAN": [28.1, 28.4], "PBEsol": [26.5, 26.2], "LDA": [27.7, 27.6]}, "reversed_state's_energy_meV_per_formula_unit": {"r²SCAN+rVV10": -5.3, "r²SCAN": -4.2, "PBEsol": -4.1, "LDA": -5.3}, "r²SCAN+rVV10": {"anions'_mean_travel_against_the_cations_A": 1.248, "effective_charge_of_an_anion_over_that_travel_e": -3.02, "images": {"charge_switched_uC_per_cm2": [0.0, 3.0, 9.5, 22.8, 46.9, 79.1, 114.9, 151.3, 184.2, 209.3, 223.8, 231.7, 235.8], "energy_meV_per_formula_unit": [0.0, 8.2, 37.2, 96.9, 191.4, 286.8, 326.0, 287.7, 195.6, 102.7, 38.8, 4.4, -5.3], "largest_force_left_eV_per_A": 0.08}}, "top": {"r²SCAN+rVV10": {"a_A": 3.479, "c_A": 4.781, "c_over_a": 1.375, "mean_u": 0.4983, "least_and_most_buckling_of_a_column_A": [-0.01, 0.03], "volume_per_cation_site_A3": 25.05, "by_element": {"Ga": {"coordination": 3.6, "bond_A": 1.968, "bader_charge_e": 1.64}, "Zr": {"coordination": 4.5, "bond_A": 2.121, "bader_charge_e": 2.33}, "Sr": {"coordination": 4.7, "bond_A": 2.405, "bader_charge_e": 1.42}, "N": {"coordination": 3.3, "bond_A": 1.995, "bader_charge_e": -1.7}}}, "gap_eV": {"r²SCAN+rVV10": 1.27, "HSE06": 2.09}}}}, "lowest_free_path_found": {"search": "PET-MAD relaxed 10 paths, towards 1 reversed state. The one that was kept, by its r²SCAN+rVV10 top, began as the route by the layered hexagonal structure, taken by single columns. It has 19 high summits in PET-MAD, of which r²SCAN+rVV10 refined 1.", "barrier_meV_per_formula_unit": {"r²SCAN+rVV10": 68.3, "r²SCAN": 65.2, "PBEsol": 65.6, "LDA": 68.6, "HSE06": 63.3}, "r²SCAN+rVV10": {"barrier_eV_per_cell": 3.28, "barrier_over_the_lowest_uniform_one": 0.21, "columns_at_the_top": {"under a fifth of the way": 9, "on their way": 3, "over four fifths of the way": 12}}, "top": {"r²SCAN+rVV10": {"a_A": 3.35, "c_A": 5.336, "c_over_a": 1.593, "mean_u": 0.5241, "least_and_most_buckling_of_a_column_A": [-0.76, 0.84], "volume_per_cation_site_A3": 25.93, "by_element": {"Ga": {"coordination": 3.8, "bond_A": 1.957, "bader_charge_e": 1.63}, "Zr": {"coordination": 4.1, "bond_A": 2.095, "bader_charge_e": 2.31}, "Sr": {"coordination": 4.3, "bond_A": 2.443, "bader_charge_e": 1.45}, "N": {"coordination": 3.5, "bond_A": 1.978, "bader_charge_e": -1.69}}}, "gap_eV": {"r²SCAN+rVV10": 1.34, "HSE06": 2.14}}}, "changes": {"from": "GaN, stress-free", "the barrier to uniform reversal by the layered hexagonal structure, in meV per formula unit": {"r²SCAN+rVV10": -164.1, "r²SCAN": -162.3, "PBEsol": -168.0, "LDA": -178.2, "HSE06": -159.3, "methods_agree_on_the_sign": "yes"}, "the barrier on the lowest free path found, in meV per formula unit": {"r²SCAN+rVV10": -57.9, "r²SCAN": -54.8, "PBEsol": -52.9, "LDA": -58.0, "HSE06": -53.1, "methods_agree_on_the_sign": "yes"}, "the polarisation that reverses by the layered hexagonal structure, in μC/cm²": {"r²SCAN+rVV10": -16.3, "r²SCAN": -16.1, "PBEsol": -16.0, "LDA": -16.7, "methods_agree_on_the_sign": "yes"}}, "r²SCAN+rVV10_structure_at_the_top_by_the_layered_hexagonal_structure": {"cell_A": [[10.436, 0.0, 0.0], [0.0, 12.05, 0.0], [0.0, 0.0, 9.563]], "fractional_positions": {"Ga": "0.9989 0.0049 0.9668; 0.1511 0.2579 0.9793; 0.9984 0.1615 0.2294; 0.1591 0.4146 0.2150; 0.9950 0.9975 0.4728; 0.1497 0.2561 0.4639; 0.9890 0.1687 0.7119; 0.1422 0.4174 0.7239; 0.9959 0.5025 0.9749; 0.9982 0.6729 0.2249; 0.1642 0.9227 0.2323; 0.9883 0.5036 0.4672; 0.1470 0.7475 0.4757; 0.9889 0.6630 0.7177; 0.1575 0.9109 0.7083; 0.3252 0.1775 0.2250; 0.5000 0.4142 0.2304; 0.5055 0.2542 0.4733; 0.3250 0.4976 0.9604; 0.5071 0.7302 0.9698; 0.5075 0.9129 0.2243; 0.5405 0.7546 0.4752; 0.5163 0.9073 0.7229; 0.8422 0.2524 0.9679; 0.6716 0.1667 0.2305; 0.6790 0.9983 0.4642; 0.8315 0.2463 0.4733; 0.6724 0.1626 0.7169; 0.8426 0.4136 0.7198; 0.6762 0.5012 0.9587; 0.8361 0.7511 0.9636; 0.8427 0.9227 0.2169; 0.6769 0.4988 0.4850; 0.8414 0.7562 0.4748; 0.6945 0.6690 0.7173; 0.8421 0.9181 0.7205", "Zr": "0.1508 0.7542 0.9664; 0.5025 0.2631 0.9820; 0.3280 0.6621 0.2282; 0.3130 0.4846 0.4762; 0.8356 0.4112 0.2221; 0.6755 0.6659 0.2216", "Sr": "0.3401 0.0028 0.9707; 0.3432 0.0046 0.4728; 0.3118 0.1593 0.7173; 0.5081 0.4205 0.7177; 0.3379 0.6852 0.7086; 0.6713 0.0024 0.9725", "N": "0.0012 0.0024 0.2235; 0.1511 0.2525 0.2213; 0.9953 0.1618 0.4677; 0.1361 0.4147 0.4527; 0.0044 0.0078 0.7145; 0.1258 0.2662 0.7197; 0.9952 0.1676 0.9725; 0.1581 0.4243 0.9864; 0.0009 0.5090 0.2201; 0.1588 0.7555 0.2072; 0.9917 0.6635 0.4585; 0.1421 0.9031 0.4637; 0.9918 0.5049 0.7195; 0.1303 0.7558 0.7321; 0.9842 0.6591 0.9805; 0.1434 0.9157 0.9750; 0.3290 0.0057 0.2214; 0.5046 0.2506 0.2168; 0.3280 0.2117 0.4502; 0.5151 0.4196 0.4600; 0.3396 0.9422 0.7162; 0.5171 0.2300 0.7384; 0.3187 0.2039 0.9898; 0.5003 0.4362 0.9847; 0.3293 0.4869 0.2338; 0.5021 0.7381 0.2485; 0.3010 0.6572 0.4552; 0.5346 0.9044 0.4354; 0.2987 0.4874 0.7012; 0.5480 0.7537 0.6958; 0.3369 0.6583 0.9834; 0.5072 0.8766 0.0083; 0.6819 0.0035 0.2342; 0.8389 0.2428 0.2346; 0.6656 0.1677 0.4570; 0.8327 0.4145 0.4638; 0.6736 0.9999 0.7013; 0.8285 0.2515 0.7064; 0.6812 0.1966 0.9884; 0.8396 0.4153 0.9773; 0.6633 0.4932 0.2155; 0.8424 0.7620 0.2225; 0.6898 0.6582 0.4583; 0.8384 0.9153 0.4837; 0.7033 0.5140 0.7253; 0.8428 0.7542 0.7150; 0.6763 0.6614 0.9803; 0.8588 0.9044 0.9521"}}, "run_times": ["one route's r²SCAN+rVV10 relaxations and elastic bands in our DFT code, with starts and steps from PET-MAD (96 atoms): 802 s on 8 vCPUs (AMD EPYC 9755).", "a search for paths with PET-MAD, and its r²SCAN+rVV10 saddles in our DFT code, 2 runs (96 atoms): 2,498 to 5,031 s each on 16 vCPUs (Intel Xeon 6975P-C).", "r²SCAN+rVV10 single points in our DFT code, with a search for lower electronic states and Bader charges (96 atoms): 1,306 s on 8 vCPUs (AMD EPYC 9755).", "the phases, bands and saddle relaxed again in r²SCAN, in our DFT code, with steps from PET-MAD (96 atoms): 701 s on 8 vCPUs (AMD EPYC 9755).", "r²SCAN single points in our DFT code, with a search for lower electronic states (96 atoms): 386 s on 8 vCPUs (AMD EPYC 9755).", "the phases, bands and saddle relaxed again in PBEsol, in our DFT code, with steps from PET-MAD (96 atoms): 785 s on 8 vCPUs (AMD EPYC 9755).", "PBEsol single points in our DFT code, with a search for lower electronic states (96 atoms): 111 s on 8 vCPUs (AMD EPYC 9755).", "the phases, bands and saddle relaxed again in LDA, in our DFT code, with steps from PET-MAD (96 atoms): 821 s on 8 vCPUs (AMD EPYC 9755).", "LDA single points in our DFT code, with a search for lower electronic states (96 atoms): 89 s on 8 vCPUs (AMD EPYC 9755).", "HSE06 single points in our DFT code, with a search for lower electronic states (96 atoms): 145 s on one H100.", "r²SCAN+rVV10 single points in our DFT code, with a search for lower electronic states and Berry phases (96 atoms): 1,007 s on 8 vCPUs (AMD EPYC 9755).", "r²SCAN single points in our DFT code, with a search for lower electronic states and Berry phases (96 atoms): 595 s on 8 vCPUs (AMD EPYC 9755).", "PBEsol single points in our DFT code, with a search for lower electronic states and Berry phases (96 atoms): 195 s on 8 vCPUs (AMD EPYC 9755).", "LDA single points in our DFT code, with a search for lower electronic states and Berry phases (96 atoms): 198 s on 8 vCPUs (AMD EPYC 9755)."]}